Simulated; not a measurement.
{"formula": "MnPtGa", "space_group": "P6_3/mmc", "property": "dilute substitutional solute", "of": {"solute": "W"}, "method": {"name": "r²SCAN supercell, relaxed in a fixed cell and corrected for its strain", "program": "dft", "known_error": "In pure non-magnetic metals, plain r²SCAN missed 22 measured heats of solution by 0.13 eV on average and up to 0.5, 32 changes of volume by 0.6 Å³ and up to 3.8, with transition metals' the worst, and 18 bindings with a vacancy by 0.07 eV and up to 0.2, and all three heats at saturation were 0.3 to 0.7 eV too high; no compound was checked; no magnet was checked in this functional."}, "notes": ["One atom of W took the place of one of Mn or Pt or Ga in a ferromagnetic supercell of 48 atoms that repeats every 9.3 Å, and the atoms were relaxed in the fixed cell. Each of three unlike sites was calculated.", "The values leave out spin–orbit coupling.", "The remaining notes are on the crystal's structure and ground state.", "r²SCAN can give a metal moments that are too large, or that the real one lacks, and can choose the wrong order.", "r²SCAN's large moments on Mn made several metals' volumes over 5% too large in our tests."], "caution": "Some of these results are doubtful; see the notes after them.", "values": {"replaces": "Mn", "heat_of_solution_from_its_element_eV": 1.32, "chemical_potential_of_the_replaced_atom_for_that_heat_from_its_element_eV": -0.53, "heat_of_solution_at_saturation_eV": 1.32, "change_of_volume_Å3_per_solute_atom": -0.1}, "structure": {"cell": {"a": 4.326, "c": 5.577}, "sites": [["Mn", "2a", 0, 0, 0], ["Pt", "2c", "1/3", "2/3", 0.25], ["Ga", "2d", "1/3", "2/3", 0.75]], "relaxed_in": "r²SCAN", "starting_structure": "a measured one from the Crystallography Open Database"}, "ground_state": {"method": "r²SCAN", "program": "dft", "energy_above_hull_meV_per_atom": 0, "magnetic_order": "ferromagnetic"}, "notes_on_the_results": {"notes": ["Its heat of solution on Mn is 1.32 eV, counted from bcc W (space group Im-3m). That is for the growth of the host that favours the solute most, with a chemical potential, counted from the element at 0 K, of −0.53 eV for Mn, in equilibrium with solid PtGa₂ from the Materials Project and solid MnPt from the Materials Project. The heat would be 1.83 eV on Pt and 2.25 eV on Ga, in the growth that favours each. So those differences needn't be site preferences. The W prefers the site of Mn to that of Ga by 0.93 eV where the host is grown poorest in Mn or Ga, and the site of Mn to that of Pt by 0.26 eV where it is poorest in Pt. None of the compounds of W that were calculated would form first in that growth, so the heat at saturation is the same. The higher the heat at saturation, the less dissolves.", "With the W on Mn, relaxing moves the nearest atoms: 2 Mn by 0.06 Å inwards; 6 Pt by 0.04 Å outwards; 6 Ga by 0.05 Å inwards. The W stays on the site, and as nearest neighbours has 2 Mn at 2.73 Å, 6 Ga at 2.81 Å and 6 Pt at 2.90 Å. By the cell's stress and the host's bulk modulus, each atom of W would hardly change the crystal's volume, by −0.1 Å³. The W has next to no moment. It changes the crystal's net moment by −4.16 μB.", "On Pt the W would change the volume by −0.2 Å³, has a moment of 0.48 μB against the host's, and has 5 Ga at 2.56 to 2.87 Å and 6 Mn at 2.72 to 3.09 Å. On Ga it would change the volume by +2.4 Å³, has a moment of 1.17 μB against the host's, and has 5 Pt at 2.59 to 2.83 Å and 6 Mn at 2.83 Å.", "No site between the atoms was calculated. Each cell was relaxed again after the W had been pushed 0.3 Å off its place, so that no symmetry could hold it. That lowered the cell's energy by 0.06 eV for the lone W on Pt, and the results above are for that form. A lower form may still have been missed. Zero-point motion and the entropy of vibrations are left out."]}, "run_times": {"this_property": ["Choice of a supercell: 2 s on 16 vCPUs (Intel Xeon).", "r²SCAN single point (6 atoms, 1,536 k-points, spin-polarised): 3.2 min on 4 vCPUs (Intel Xeon 6975P-C).", "r²SCAN single point, 14 runs (spin-polarised): from 44 s (6 atoms, 1,536 k-points) to 9.6 min (48 atoms, 192 k-points) on 16 vCPUs, summing to 32 min.", "r²SCAN relaxation in a fixed cell, 10 runs (48 atoms, 3×3×3 k-mesh, spin-polarised): from 47 s (5 steps) to 5.2 min (7 steps) on 16 vCPUs, summing to 19 min.", "Together these used 14 vCPU-hours.", "Its runs, timed or not, include those on the perfect crystal, but not any shared ones behind its elements' energies and its competing phases."]}}